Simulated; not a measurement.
{"formula": "LiFeSi2O6", "space_group": "P2_1/c", "property": "refractive index and optical absorption", "method": {"name": "r²SCAN+U by independent particles, moved to HSE06's gap, without excitons, local fields, phonons or spin–orbit coupling", "program": "dft", "known_error": "We have no test on magnets, and in our tests on 54 other crystals with direct gaps over 1.2 eV, it missed the refractive index measured below the gap by 3% on average."}, "notes": ["In a magnet one shift for all transitions is crude, and those within an ion's own shell, which colour many such crystals, are missing.", "The onsets share the error of HSE06's gap. In our tests on 44 magnetic insulators of 3d metals, HSE06 missed the measured gap, mostly an edge of absorption, by 0.7 eV on average, and was usually too wide.", "Coordinates of k are in the reciprocal axes of the conventional cell.", "The remaining notes are on the crystal's structure and ground state.", "In our tests on oxides, the gap in r²SCAN with a U missed measured ones by 0.5 eV on average, and was about as often too wide as too narrow.", "r²SCAN+U can choose the wrong magnetic order, or give one to a crystal that really has none."], "values": {"refractive_index_at_long_wavelengths": 1.76, "electronic_permittivity": 3.08, "refractive_index_at_589_nm": 1.79, "refractive_index_at_589_nm_by_polarisation": {"at 34° from c": 1.77, "along b": 1.79, "at 46° from a": 1.8}, "birefringence_at_long_wavelengths": 0.026, "birefringence_at_589_nm": 0.034, "abbe_number": 31, "onset_of_direct_absorption_at_1_per_μm_eV": 4.13, "onset_above_band_gap_eV": 0.07, "onset_of_direct_absorption_at_10_per_μm_eV": 4.59, "direct_absorption_at_589_nm_per_μm": 0, "efficiency_of_an_ideal_solar_cell_0.5_μm_thick_by_direct_absorption_percent": 0.0}, "structure": {"cell": {"a": 9.27, "b": 8.715, "c": 5.267, "beta": 102.19}, "sites": [["Li", "4e", 0.249, 0.002, 0.0143], ["Fe", "4e", 0.2502, 0.6467, 0.016], ["Si", "4e", 0.0484, 0.1612, 0.2684], ["Si", "4e", 0.4508, 0.1617, 0.7029], ["O", "4e", 0.1087, 0.2336, 0.0245], ["O", "4e", 0.1167, 0.5081, 0.8016], ["O", "4e", 0.1321, 0.6666, 0.2975], ["O", "4e", 0.3682, 0.6647, 0.733], ["O", "4e", 0.3762, 0.5014, 0.2348], ["O", "4e", 0.3957, 0.2206, 0.4042]], "relaxed_in": "r²SCAN+U (U = 2.5 eV on Fe)", "starting_structure": "a measured one from the Crystallography Open Database"}, "ground_state": {"method": "r²SCAN+U", "program": "dft", "energy_above_hull_meV_per_atom": 0, "magnetic_order": "antiferromagnetic"}, "notes_on_the_results": {"notes": ["Every transition is moved up by 1.11 eV, which makes the least direct gap 4.10 eV, as in HSE06. The band gap in HSE06 is 4.06 eV, and without phonons nothing is absorbed between the two.", "The transition across r²SCAN+U's least direct gap, at the zone-boundary point k = (0, 0.5, 0), is forbidden or nearly so: its Kane energy 2|p|²/m is under 0.01 eV. No transition at that point up to 3.0 eV higher has a mean Kane energy of 1 eV.", "Some polarisation reaches 1 per μm at 4.11 eV, and at 4.28 eV all of them do, a spread of 0.16 eV. The first polarisation lies at 34° from a and the last at 3° from c, 71° apart.", "Up to 11 eV, the mean ε₂, smoothed by 0.1 eV, has peaks of 1.6 at 4.9 eV and 1.8 at 5.9 eV."]}, "run_times": {"this_property": ["HSE06 single point with band energies (40 atoms, 20 k-points, bands at 8 k-points, spin-polarised): 1.9 min on 16 vCPUs (AMD EPYC).", "r²SCAN+U single point with independent-particle optics (40 atoms, 96 k-points, 246 bands, k·p interpolation between the k-points, spin-polarised): 3.4 min on 16 vCPUs (AMD EPYC).", "r²SCAN+U single point with independent-particle optics (40 atoms, 96 k-points, 1 k-point for the optics, 77 empty bands, spin-polarised): 2.3 min on 16 vCPUs (AMD EPYC).", "Together these used 2.0 vCPU-hours."]}}